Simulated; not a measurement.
{"formula": "YScRuIr", "space_group": "F-43m", "property": "orbital make-up of the electronic states", "method": {"name": "r²SCAN, with Löwdin's projections of the states", "program": "our DFT code", "known_error": "In our tests on 61 crystals, our DFT code and VASP agreed within 0.05 eV on a centre and 1 point on a share nine times in ten, but another choice of orbitals often changes a share by 10 to 60% of itself, and typically moves a centre by 0.1 eV, or by 0.3 for an early metal's d and 0.7 for a metal's p."}, "notes": ["Our DFT code projects the states on free atoms' orbitals, made orthogonal by Löwdin's method, and our own script averages over energy, so counts and shares are approximate.", "A shell's centre is the mean energy of the middle 80% of its filled states, over all its element's atoms, and its marks are the means around their 10% and 90% points. Its count includes its share of the bonds, so a formally empty shell has one too.", "Energies are from the Fermi level, and states are counted down to −12 eV, or −17 for Y 4d and Sc 3d. A shell may have gaps between its marks, so its centre is a mean and needn't be a level. Weight in a distant band can pull a mark far out, and the centre too.", "Densities of states are of both spins, and are converged to about 5%, except beside narrow peaks and in dips. Those at the Fermi level are averaged over about 0.1 eV, so beside a steep edge they take in its tail.", "The rest of the states lies in shells that aren't named, such as most elements' outer s, or in no orbital, as between the atoms. Most metals' empty p shells aren't projected on, so their neighbours' counts and shares take in part of that weight.", "The d shells of Y and Sc are wide enough to take in part of the neighbours' states, so their weight in the filled states and at the Fermi level can be too high.", "These states are calculated without spin–orbit coupling, which would split Ir 5d."], "values": {"filled_shells": {"Y 4d": {"electrons_per_atom": 2.2, "centre_eV": -2.43, "lower_mark_eV": -4.0, "upper_mark_eV": -0.6}, "Sc 3d": {"electrons_per_atom": 1.7, "centre_eV": -2.03, "lower_mark_eV": -3.7, "upper_mark_eV": -0.5}, "Ru 4d": {"electrons_per_atom": 7.5, "centre_eV": -1.63, "lower_mark_eV": -3.3, "upper_mark_eV": -0.8}, "Ir 5d": {"electrons_per_atom": 8.1, "centre_eV": -2.53, "lower_mark_eV": -3.5, "upper_mark_eV": -1.1}}, "states_at_the_fermi_level_per_eV_per_atom": 0.44, "mean_states_per_eV_per_atom_in_ranges_from_the_fermi_level": {"−1.5 to 0 eV": 1.29, "−0.3 to 0 eV": 0.47, "0 to 0.3 eV": 0.38, "0 to 1.5 eV": 0.38}, "shares_at_the_fermi_level_percent": {"Ru 4d": 24, "Y 4d": 20, "Sc 3d": 18, "Ir 5d": 13, "the rest": 26}, "states_at_the_fermi_level_per_eV_per_atom_of_its_element": {"Y 4d": 0.34, "Sc 3d": 0.31, "Ru 4d": 0.42, "Ir 5d": 0.22}}, "structure": {"cell": {"a": 6.605}, "sites": [["Y", "4a", 0, 0, 0], ["Sc", "4b", 0.5, 0.5, 0.5], ["Ru", "4c", 0.25, 0.25, 0.25], ["Ir", "4d", 0.75, 0.75, 0.75]], "relaxed_in": "r²SCAN", "starting_structure": "a calculated one from the Alexandria database"}, "ground_state": {"method": "r²SCAN", "program": "our DFT code", "energy_above_hull_meV_per_atom": 58, "magnetic_order": "none"}, "notes_on_the_results": {"notes": ["Within 1.5 eV of the Fermi level the density of states, per eV and atom and averaged over about 0.1 eV, is highest (2.58) at −1.30 eV. It stays above half of that from −1.63 to −0.78 eV, which reaches beyond those 1.5 eV. Within 1.5 eV of the Fermi level it is lowest (0.16) at +0.65 eV."]}, "run_times": {"this_property": ["Our DFT code, r²SCAN single point with density of states (4 atoms, 9×9×9 k-mesh, 17×17×17 k-mesh for the density of states): 20 s on 4 vCPUs (AMD EPYC)."]}}